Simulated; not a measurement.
{"formula": "BaPt2P3", "space_group": "P2_1/c", "property": "Seebeck coefficient against doping and temperature", "of": {"carriers": "holes"}, "method": {"name": "Boltzmann equation at a constant relaxation time, on r²SCAN's bands with spin–orbit coupling", "program": "The DFT code and BoltzTraP2 26.3.1", "known_error": "In our tests on 18 doped crystals with gaps under 1 eV in r²SCAN, it missed 76 measured coefficients by 24 μV/K in the median, and nine in ten by under 100. Our checks add no k-points between the lines that a note describes, so a value can occasionally be off by several times what they show, above all where many bands cross near an edge, as in a supercell."}, "notes": ["The undoped values hang on the gap, and the coefficient above all on the assumption that electrons and holes have the same relaxation time.", "Each mass is that of one parabolic band with as many holes and the same conductivity or Seebeck coefficient. Those are of the holes alone, and count the undoped crystal's own among them.", "The values without an axis are for grains of all orientations side by side. In so low a symmetry the axes are the conductivity's principal ones, which are found anew at each doping and temperature.", "While one sign of carrier conducts, the coefficient depends on how the relaxation time changes with energy, and not on its length. The second set of values has scattering in proportion to the density of states, which in doped crystals missed measurements by more, nearly always falling short, and sometimes had the wrong sign.", "Doping only moves the Fermi level in the static crystal's bands, which is crude at 10²¹ per cm³. Phonon drag and polarons are left out, and whether the crystal can be so doped or so heated isn't calculated."], "caution": "Some of these results are doubtful; see the notes after them.", "structure": {"cell": {"a": 8.365, "b": 5.802, "c": 11.7, "beta": 106.78}, "sites": [["Ba", "4e", 0.2403, 0.0861, 0.3521], ["Pt", "2a", 0, 0, 0], ["Pt", "2b", 0.5, 0, 0], ["Pt", "4e", 0.3384, 0.5161, 0.1613], ["P", "4e", 0.0693, 0.1207, 0.5699], ["P", "4e", 0.2757, 0.6158, 0.5829], ["P", "4e", 0.4551, 0.1522, 0.1746]], "relaxed_in": "r²SCAN", "starting_structure": "a calculated one from the Materials Project"}, "values": {"net_doping_per_cm3": [1e+18, 1e+19, 1e+20, 1e+21], "seebeck_coefficient_microvolt_per_K": {"300 K": [261, 234, 127, 53], "600 K": [43, 122, 214, 91], "900 K": [13, 31, 151, 116]}, "seebeck_coefficient_with_scattering_by_density_of_states_microvolt_per_K": {"300 K": [285, 152, 11, 6], "600 K": [119, 135, 85, 17], "900 K": [42, 49, 84, 34]}, "seebeck_coefficient_by_axis_microvolt_per_K": {"best conducting": {"300 K": [285, 240, 130, 61], "600 K": [69, 146, 223, 103], "900 K": [31, 49, 168, 128]}, "second": {"300 K": [296, 242, 134, 36], "600 K": [125, 193, 213, 65], "900 K": [87, 104, 182, 90]}, "third": {"300 K": [110, 190, 68, 85], "600 K": [-178, -122, 159, 124], "900 K": [-157, -152, -24, 138]}}, "conductivity_over_relaxation_time_1e18_per_ohm_m_s": {"300 K": [0.083, 0.52, 4.0, 27], "600 K": [0.96, 1.0, 3.5, 24], "900 K": [3.2, 3.2, 4.1, 20]}, "conductivity_over_relaxation_time_by_axis_1e18_per_ohm_m_s": {"best conducting": {"300 K": [0.12, 0.79, 6.4, 45], "600 K": [1.4, 1.6, 5.5, 40], "900 K": [5.0, 5.1, 6.7, 35]}, "second": {"300 K": [0.088, 0.58, 4.8, 31], "600 K": [0.93, 1.1, 4.0, 25], "900 K": [2.8, 2.9, 4.1, 20]}, "third": {"300 K": [0.039, 0.2, 0.95, 5.4], "600 K": [0.51, 0.47, 0.82, 5.3], "900 K": [1.7, 1.7, 1.4, 5.0]}}, "undoped_seebeck_coefficient_microvolt_per_K": {"300 K": 62, "600 K": 33, "900 K": 11}, "undoped_seebeck_coefficient_with_scattering_by_density_of_states_microvolt_per_K": {"300 K": 259, "600 K": 116, "900 K": 41}, "undoped_seebeck_coefficient_by_axis_microvolt_per_K": {"best conducting": {"300 K": 106, "600 K": 59, "900 K": 29}, "second": {"300 K": 96, "600 K": 115, "900 K": 85}, "third": {"300 K": -102, "600 K": -182, "900 K": -158}}, "undoped_conductivity_over_relaxation_time_1e18_per_ohm_m_s": {"300 K": 0.058, "600 K": 0.95, "900 K": 3.2}, "undoped_conductivity_over_relaxation_time_by_axis_1e18_per_ohm_m_s": {"best conducting": {"300 K": 0.081, "600 K": 1.4, "900 K": 5.0}, "second": {"300 K": 0.059, "600 K": 0.92, "900 K": 2.8}, "third": {"300 K": 0.034, "600 K": 0.52, "900 K": 1.7}}, "undoped_carriers_of_each_sign_per_cm3": {"300 K": 6.6e+17, "600 K": 1.5e+19, "900 K": 6.2e+19}, "fermi_level_below_the_valence_band_top_eV": {"300 K": [-0.05, 0.01, 0.1, 0.26], "600 K": [-0.06, -0.04, 0.06, 0.24], "900 K": [-0.06, -0.05, 0.0, 0.21]}, "conductivity_mass_in_electron_masses": {"300 K": [0.52, 0.54, 0.7, 1.0], "600 K": [0.76, 0.77, 0.84, 1.2], "900 K": [1.0, 1.0, 1.1, 1.4]}, "seebeck_mass_in_electron_masses": {"300 K": [0.57, 0.61, 1.0, 1.8], "600 K": [1.1, 1.1, 1.3, 1.6], "900 K": [1.4, 1.4, 1.4, 1.5]}, "highest_power_factor_over_relaxation_time_1e10_W_per_m_K2_s": {"300 K": 10, "600 K": 24, "900 K": 30}, "doping_at_that_power_factor_per_cm3": {"300 K": 4e+20, "600 K": 5e+20, "900 K": 6e+20}, "seebeck_coefficient_at_that_power_factor_microvolt_per_K": {"300 K": 85, "600 K": 136, "900 K": 148}, "with_a_coefficient_of_at_least_100_microvolt_per_K": {"highest_power_factor_over_relaxation_time_1e10_W_per_m_K2_s": {"300 K": 9.7}, "doping_at_that_power_factor_per_cm3": {"300 K": 3e+20}, "seebeck_coefficient_at_that_power_factor_microvolt_per_K": {"300 K": 100}}, "gap_of_these_bands_eV": 0.17}, "ground_state": {"method": "r²SCAN", "program": "dft", "energy_above_hull_meV_per_atom": 0, "magnetic_order": "none"}, "notes_on_the_results": {"notes": ["The undoped crystal's own electrons and holes change the coefficient by 10 μV/K or more up to 10¹⁸ per cm³ at 300 K, up to 10²⁰ at 600 K and up to 10²⁰ at 900 K, and the second set's often at heavier doping and lower temperature too. Those values hang on the gap, and on giving electrons and holes the same relaxation time. r²SCAN usually makes a gap too narrow. HSE06 gives these bands a gap of 0.45 eV.", "The bands have a gap of 0.17 eV, against a gap of 0.18 eV without spin–orbit coupling.", "Within 0.3 eV of their top, the valence bands have maxima at the zone-boundary point k = (0.5, 0, 0) (one valley), at the zone-boundary point k = (0, 0, 0.5) (one valley, 0.14 eV lower), at the zone-boundary point k = (0, 0.5, 0.5) (one valley, 0.16 eV lower) and at the zone-boundary point k = (0, 0.5, 0.5) (one valley, 0.26 eV lower). Here k is in the reciprocal axes of the conventional cell. Valleys with a barrier of under 15 meV between them count as one. Where two bands cross, the interpolation can make the crossing look like a valley.", "The sums count the calculated bands' states within 1.2 eV of the band edges, with BoltzTraP2's limit on the Fermi function's argument (fd._FD_XMAX) set to 60. For the second set, our script finds the mean squared velocity at each energy in bins of 0.005 meV, on up to eight randomly shifted k-meshes.", "BoltzTraP2 interpolated the bands from 1,514 k-points that symmetry leaves distinct, and misses further points near the edges by about 1 meV. The crystal's lattice planes lie up to 11.2 Å apart, so each k-point near a band edge was put on a line of 16 across the zone, at right angles to those planes. As a check, the sums were repeated with lines of half as many, and with a Fourier series that is smoother from one line to the next, and on a coarser mesh of the interpolated bands, each time with other random shifts. That changes the given tables of Seebeck coefficients and conductivities by 2% or less, with a coefficient's size taken as at least 86 μV/K and at most 500.", "The highest power factor is sought among the dopings of 10¹⁷ to 10²¹ per cm³ that give the coefficient the carriers' own sign, and leave the Fermi level within 0.5 eV of the gap. At 300 K its coefficient is under 100 μV/K in size, so the carriers' own conduction of heat would leave a poor thermoelectric.", "The remaining notes are on the crystal's structure and ground state.", "In r²SCAN, a gap as narrow as this crystal's is often half the real one, or less."]}, "run_times": {"this_property": ["r²SCAN+SOC single point with band energies, 5 runs (24 atoms, 36 k-points): from 56 s (bands at 28 k-points) to 2.0 min (bands at 103 k-points) on 16 vCPUs (AMD EPYC), summing to 8.7 min.", "r²SCAN+SOC single point with band energies, 7 runs (24 atoms, 36 k-points): from 3.4 min to 18 min (both of those: bands at 163 k-points) on 16 vCPUs (Intel Xeon), summing to 47 min.", "BoltzTraP2, band interpolation and Boltzmann transport, 4 runs (24 atoms, 12 bands): from 8 s (762 irreducible k-points) to 41 s (1,514 irreducible k-points) on 4 vCPUs (Intel Xeon), summing to 92 s.", "BoltzTraP2, band interpolation and search for valleys (24 atoms, 12 bands, 381 irreducible k-points): 3 s on 4 vCPUs (AMD EPYC).", "Together these used 15 vCPU-hours."]}}